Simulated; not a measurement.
{"formula": "MgTi5Co4", "space_group": "P4/mmm", "property": "orbital make-up of the electronic states", "method": {"name": "r²SCAN, with Löwdin's projections of the states", "program": "our DFT code", "known_error": "In our tests on 61 crystals, our DFT code and VASP agreed within 0.05 eV on a centre and 1 point on a share nine times in ten, but another choice of orbitals often changes a share by 10 to 60% of itself, and typically moves a centre by 0.1 eV, or by 0.3 for an early metal's d and 0.7 for a metal's p."}, "notes": ["Our DFT code projects the states on free atoms' orbitals, made orthogonal by Löwdin's method, and our own script averages over energy, so counts and shares are approximate.", "A shell's centre is the mean energy of the middle 80% of its filled states, over all its element's atoms, and its marks are the means around their 10% and 90% points. Its count includes its share of the bonds, so a formally empty shell has one too.", "Energies are from the Fermi level, and states are counted down to −12 eV, or −17 for Ti 3d. A shell may have gaps between its marks, so its centre is a mean and needn't be a level. Weight in a distant band can pull a mark far out, and the centre too.", "Densities of states are of both spins, and are converged to about 5%, except beside narrow peaks and in dips. Those at the Fermi level are averaged over about 0.1 eV, so beside a steep edge they take in its tail.", "The rest of the states lies in shells that aren't named, such as most elements' outer s, or in no orbital, as between the atoms. Most metals' empty p shells aren't projected on, so their neighbours' counts and shares take in part of that weight.", "The remaining notes are on the crystal's structure and ground state.", "r²SCAN puts the magnetic metals Cr, Fe and Co too low in energy beside many of their compounds, so one that has been made can seem unstable, most of all where that element is among its competing phases.", "r²SCAN can give a metal moments that are too large, or that the real one lacks, and can choose the wrong order."], "caution": "The crystal's structure or ground state is in some doubt; see the notes after the results.", "structure": {"cell": {"a": 2.98, "c": 16.439}, "sites": [["Mg", "1a", 0, 0, 0], ["Ti", "1d", 0.5, 0.5, 0.5], ["Ti", "2h", 0.5, 0.5, 0.1358], ["Ti", "2h", 0.5, 0.5, 0.318], ["Co", "2g", 0, 0, 0.2291], ["Co", "2g", 0, 0, 0.4092]], "relaxed_in": "r²SCAN", "starting_structure": "a calculated one from the Alexandria database"}, "values": {"filled_shells": {"Ti 3d": {"electrons_per_atom": 3.0, "centre_eV": -2.05, "lower_mark_eV": -4.0, "upper_mark_eV": -0.4}, "Co 3d": {"electrons_per_atom": 7.8, "centre_eV": -2.63, "lower_mark_eV": -4.0, "upper_mark_eV": -1.4}}, "states_at_the_fermi_level_per_eV_per_atom": 0.54, "mean_states_per_eV_per_atom_in_ranges_from_the_fermi_level": {"−1.5 to 0 eV": 0.74, "−0.3 to 0 eV": 0.52, "0 to 0.3 eV": 0.71, "0 to 1.5 eV": 1.29}, "shares_at_the_fermi_level_percent": {"Ti 3d": 73, "Co 3d": 12, "the rest": 14}, "states_at_the_fermi_level_per_eV_per_atom_of_its_element": {"Ti 3d": 0.79, "Co 3d": 0.17}}, "ground_state": {"method": "r²SCAN", "program": "our DFT code", "energy_above_hull_meV_per_atom": 56, "magnetic_order": "antiferromagnetic", "kind_of_order_is_decided_in_this_method": false}, "notes_on_the_results": {"notes": ["Within 1.5 eV of the Fermi level the density of states, per eV and atom and averaged over about 0.1 eV, is highest (2.31) at +1.25 eV. Within 1.5 eV of the Fermi level it is lowest (0.45) at −0.10 eV.", "The remaining notes are on the crystal's structure and ground state.", "The magnetic order is undecided, since the lowest states are too close to rank with confidence."]}, "run_times": {"this_property": ["Our DFT code, r²SCAN single point with density of states (20 atoms, 432 k-points, 1,452-point k-mesh for the density of states, spin-polarised): 2.8 min on 16 vCPUs (Intel Xeon)."]}}